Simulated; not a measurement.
{"formula": "Cs3TlNp2Se6", "space_group": "C2/m", "property": "band gap", "method": {"name": "HSE06, without phonons or spin–orbit coupling", "program": "dft", "known_error": "We have no test on such magnets, and in our tests on four magnetic dioxides of actinides HSE06 missed the measured gap by 0.3 eV on average."}, "notes": ["Spin–orbit coupling, which is left out, splits a partly filled f shell, and may change this gap markedly.", "Coordinates of k are in the reciprocal axes of the conventional cell.", "The remaining notes are on the crystal's structure and ground state.", "A partly filled 5f shell has several states in r²SCAN, and a calculation can end in one that is up to 0.1 eV per atom above the lowest, with another gap and another ranking of the magnetic orders.", "The ground state's moments on neptunium are the spins alone, without the orbital moments that spin–orbit coupling brings. The real moments on neptunium, and their order, may be quite different, or they may vanish.", "r²SCAN puts the filled 5f levels of neptunium too high and the empty ones too low, so the real gap may be much wider than r²SCAN's.", "r²SCAN+rVV10 can choose the wrong magnetic order, or give one to a crystal that really has none."], "values": {"band_gap_eV": 1.28, "gap_type": "indirect", "valence_top_at": "zone-boundary point k = (0, 0, 0.5)", "conduction_bottom_at": "zone-boundary point k = (0.5, 0.5, −0.5)", "least_direct_gap_eV": 1.48, "least_direct_gap_at": "zone-boundary point k = (1, 0, −0.5)", "band_gap_with_spin_orbit_eV": null}, "structure": {"cell": {"a": 20.53, "b": 4.318, "c": 9.759, "beta": 107.69}, "sites": [["Cs", "2a", 0, 0, 0], ["Cs", "4i", 0.3509, 0, 0.6645], ["Tl", "2c", 0, 0, 0.5], ["Np", "4i", 0.3286, 0, 0.1653], ["Se", "4i", 0.1734, 0, 0.6439], ["Se", "4i", 0.1809, 0, 0.0446], ["Se", "4i", 0.4654, 0, 0.2457]], "relaxed_in": "r²SCAN+rVV10", "starting_structure": "a calculated one from the Alexandria database"}, "ground_state": {"method": "r²SCAN+rVV10", "program": "dft", "energy_above_hull_meV_per_atom": 15, "band_gap_eV": 0.59, "band_gap_with_spin_orbit_eV": 0.48, "magnetic_order": "antiferromagnetic"}, "notes_on_the_results": {"notes": ["HSE06 with spin–orbit coupling isn't set up here for magnets. The change that the coupling makes in r²SCAN+rVV10 would leave a gap of 1.17 eV, but what it does to this partly filled shell there needn't hold in HSE06."]}, "run_times": {"this_property": ["HSE06 single point with band energies (12 atoms, 30 k-points, bands at 10 k-points, spin-polarised): 25 min on 16 vCPUs (Intel Xeon).", "HSE06 single point with band energies (12 atoms, 30 k-points, bands at 10 k-points, spin-polarised): 22 min on 32 vCPUs (Intel Xeon).", "PBEsol+U single point, 2 runs (12 atoms, 10 k-points, spin-polarised): 83 s to 2.2 min each on 4 vCPUs (Intel Xeon).", "PBEsol+U search for the lowest filling of the orbitals (12 atoms, 10 k-points, spin-polarised, light settings): 3.0 min on 4 vCPUs (Intel Xeon).", "Together these used 19 vCPU-hours."]}}